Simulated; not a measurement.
{"formula": "Rb2CdCl2F2", "space_group": "I4/mmm", "property": "effective masses", "method": {"name": "r²SCAN+rVV10 without spin–orbit coupling or phonons, as the bare bands' conductivity masses, averaged over each edge's carriers at 300 K", "program": "The DFT code and BoltzTraP2 26.3.1", "known_error": "We have no test on bands as narrow as its holes', whose masses depend strongly on the functional, and whose real carriers often hop as small polarons, while in our tests the electrons' masses of 12 semiconductors were 8% off HSE06's."}, "notes": ["A carrier's mass is the harmonic mean over directions.", "The distance to the next band is the least at one k-point, among the states within 0.1 eV of the edge.", "Coordinates of k are in the reciprocal axes of the conventional cell.", "The remaining notes are on the crystal's structure and ground state.", "The gap of a halide in r²SCAN+rVV10 is typically 25 to 35% too narrow, by our tests."], "structure": {"cell": {"a": 4.553, "c": 15.599}, "sites": [["Rb", "4e", 0, 0, 0.3742], ["Cd", "2a", 0, 0, 0], ["Cl", "4e", 0, 0, 0.1636], ["F", "4c", 0, 0.5, 0]], "relaxed_in": "r²SCAN+rVV10", "starting_structure": "a calculated one, made by putting other elements into a structure from the Materials Project or the Crystallography Open Database and relaxing it with the learned potential PET-OMat"}, "values": {"electron_mass_mₑ": 0.49, "electron_masses_by_direction_mₑ": {"in the ab plane": 0.55, "along c": 0.4}, "electron_density_of_states_mass_mₑ": 0.49, "effective_density_of_conduction_states_at_300_K_per_cm3": 8.5e+18, "conduction_bottom_at": "Γ", "distance_to_the_next_conduction_band_eV": 3.05, "hole_mass_mₑ": 4.8, "hole_masses_by_direction_mₑ": {"in the ab plane": 3.5, "along c": 21}, "hole_density_of_states_mass_mₑ": 8.5, "effective_density_of_valence_states_at_300_K_per_cm3": 6.2e+20, "valence_top_at": "zone-boundary point k = (0.5, 0.5, 0)", "distance_to_the_next_valence_band_eV": 0.14}, "ground_state": {"method": "r²SCAN+rVV10", "program": "dft", "energy_above_hull_meV_per_atom": 0, "magnetic_order": "none"}, "run_times": {"this_property": ["r²SCAN+rVV10 single point with band energies, 2 runs (7 atoms, 75 k-points): 6 s (bands at 16 k-points) and 8 s (bands at 48 k-points) on 4 vCPUs (AMD EPYC).", "r²SCAN+rVV10 single point with band energies, 4 runs (7 atoms, 75 k-points): from 5 s (bands at 320 k-points) to 10 s (bands at 265 k-points) on 16 vCPUs, summing to 29 s.", "BoltzTraP2, band interpolation and Boltzmann transport (7 atoms, 5 bands, 548 irreducible k-points): 27 s on 4 vCPUs (AMD EPYC).", "Together these used 10 vCPU-minutes."]}}